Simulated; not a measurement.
{"formula": "CsB3O5", "space_group": "P2_12_12_1", "property": "relaxed structure and ground state", "method": {"name": "PBE+D3", "program": "dft", "in_general": "The crystal is relaxed with density functional theory in a plane-wave PAW code, using PBE+D3, with spin. That is PBE, a GGA functional, with the D3(BJ) correction for dispersion forces. DFT starts from a learned potential's guess (PET-MAD or PET-OMat) where that lies near the starting structure, and from the starting structure too where the guess goes far. A few collinear magnetic orders are tried wherever a moment survives, and the relaxation keeps the starting symmetry unless such an order lowers it. All this is at 0 K, for perfectly ordered crystals, without zero-point energy, spin–orbit coupling or a Hubbard U."}, "structure": {"cell": {"a": 5.995, "b": 8.478, "c": 9.797}, "sites": [["Cs", "4a", 0.0057, 0.2336, 0.1334], ["B", "4a", 0.0322, 0.927, 0.805], ["B", "4a", 0.0709, 0.1476, 0.6435], ["B", "4a", 0.2349, 0.6262, 0.0339], ["O", "4a", 0.0503, 0.7702, 0.7782], ["O", "4a", 0.0878, 0.5599, 0.9448], ["O", "4a", 0.1273, 0.4828, 0.6024], ["O", "4a", 0.1696, 0.0315, 0.7382], ["O", "4a", 0.2542, 0.2167, 0.5627]], "relaxed_in": "PBE+D3", "starting_structure": "a measured one from the Crystallography Open Database", "before_relaxation": {"space_group": "P2_12_12_1", "cell": {"a": 6.213, "b": 8.521, "c": 9.17}, "sites": [["Cs", "4a", 0.0196, 0.2412, 0.1293], ["B", "4a", 0.0288, 0.9247, 0.8051], ["B", "4a", 0.0755, 0.149, 0.6477], ["B", "4a", 0.2342, 0.629, 0.0306], ["O", "4a", 0.0376, 0.772, 0.7672], ["O", "4a", 0.0857, 0.5656, 0.9435], ["O", "4a", 0.127, 0.4786, 0.5974], ["O", "4a", 0.1679, 0.0306, 0.7449], ["O", "4a", 0.248, 0.2147, 0.5589]]}}, "values": {"volume_Å3_per_atom": 13.83, "density_g_per_cm3": 3.27, "formation_energy_eV_per_atom": -2.446, "band_gap_eV": 5.54, "least_direct_gap_eV": 5.57, "magnetic_order": "none"}, "measured": ["Measured at an unlisted temperature: a = 6.213 Å, b = 8.521 Å and c = 9.170 Å (Krogh-Moe, Acta Crystallographica B, 1974; COD 2105428). The relaxed volume is 2.6% larger. In the measured cell, the relaxed fractional coordinates put every atom within 0.13 Å of its measured place."], "notes_on_the_results": {"notes": ["Relaxed CsB₃O₅: space group P2_12_12_1, 36 atoms in the primitive cell, 13.83 Å³ per atom, 3.27 g/cm³", "Neighbours: Cs has 9 O at 3.02 to 3.62 Å [1 more O at 3.90 Å]. B1 and B3 have 3 O at 1.36 to 1.41 Å. B2 has 4 O (3 at 1.48 and 1 at 1.49 Å). O1 and O5 have 2 B at 1.36 to 1.48 Å (122 to 123° apart) and 1 Cs at 3.02 to 3.36 Å. O2 and O3 have 2 B at 1.36 to 1.49 Å (119 to 126° apart) and 2 Cs at 3.24 to 3.61 Å. O4 has 2 B at 1.38 and 1.48 Å (119° apart) and 2 Cs at 3.10 and 3.15 Å. The shortest Cs–B distance is 3.52 Å and Cs–Cs 3.99 Å.", "Formation energy: −2.446 eV per atom, from bcc Cs (space group Im-3m), α-rhombohedral B (space group R-3m) and O₂ molecules.", "Magnetism: no moments survive from a start with parallel spins.", "Band gap (PBE+D3): 5.54 eV, indirect, from a point near k = (0, 0.3, 0) to Γ. At their nearest, the two edges' k-points lie 0.22 Å⁻¹ apart. The least direct gap is 5.57 eV, at Γ. Here k is in the reciprocal axes of the conventional cell."]}, "run_times": {"this_calculation": ["The learned potential PET-MAD, first guess at the structure, which DFT may not use (36 atoms): 16 s on 4 vCPUs (Intel Xeon).", "PBE+D3 single point (36 atoms, 24 k-points, spin-polarised): 33 s on 4 vCPUs (AMD EPYC).", "PBE+D3 single point (36 atoms, 90 k-points): 20 s on 16 vCPUs (AMD EPYC).", "PBE+D3 relaxation, 2 runs (36 atoms, 24 k-points): 14 s (9 steps) and 14 s (2 steps) on 16 vCPUs (AMD EPYC).", "PBE+D3 single point with band energies (36 atoms, 24 k-points, bands at 58 k-points): 18 s on 16 vCPUs (AMD EPYC).", "PBE+D3 single point with band energies (36 atoms, 24 k-points, bands at 11 k-points): 15 s on 4 vCPUs (AMD EPYC).", "s-dftd3, D3 dispersion energies at several volumes (36 atoms): 1 s on 4 vCPUs (AMD EPYC).", "Together these used 22 vCPU-minutes."]}}